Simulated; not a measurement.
{"material": "amorphous B₆₇Si₁₈Li₁₅ oxide", "family": "silicate glasses and oxynitrides", "design": {"base": "B", "second": "Li", "second_percent": 15, "third": "Si", "third_percent": 18, "fourth": null, "fourth_percent": 0, "nitrogen": 0}, "nominal_atomic_percent": {"B": 27.46, "Li": 6.15, "O": 59.02, "Si": 7.38}, "method": "One cell of this glass, which learned potentials quenched from the melt and DFT then relaxed. One cell's values scatter about the glass's. Springs kept the hot anions from pairing. So fast a quench leaves more disorder than a real glass has, and the composition may really crystallise or unmix. VASP then calculated the cells in r²SCAN+rVV10 at one k-point, without spin. A cell counts as relaxed if no force is over 0.15 eV/Å. A learned potential proposes how the ions follow a strain or a field, and directions in which it slides are pinned. That can leave one cell's modulus a fifth too high. The moduli are Voigt's averages, an upper bound. Neighbours are counted within 1.32 times the cation's usual distance to its three nearest anions, and their means are over the cations. The mean bond length averages each kind of bond's median. The formation energy is from the elements' crystals and molecules, whose runs had their own cutoff and k-meshes, with no correction. The electrons' responses are plain r²SCAN's. The spectrum is of independent electrons on a finer mesh, with the empty bands raised by HSE06's shift. Tauc's line is fitted where α is 30,000 to 200,000 per cm, and no gap is given where it ends well below the cells' lowest transitions. The index is at 633 nm, from ε∞ in a finite field, with that spectrum's dispersion.", "check_against_measurements": {"summary": "Against measurements on dense films and bulk glasses of oxides and oxynitrides, this method's mean error, and its root-mean-square error in a change, were: density 1% low and 5% (45 cases); Young's modulus 18% low and 21% (29 cases); index 1% high and 3% (34 cases); dielectric constant κ 3% low and 37% (76 cases); Tauc gap 13% low and 23% (31 cases, and 1 with no value). Over amorphous materials of all sorts, they were 1% high and 2% for 50 bond lengths, and 1% high and 13% for 53 coordination numbers. No formation energy or thermal conductivity was compared.", "properties": {"density": {"bar": "met", "least_change_taken_as_resolved": "12%"}, "Young's modulus": {"bar": "missed, with an error in a change of 21% (23% among films), against a bar of 11% and 64% for predicting no change", "least_change_taken_as_resolved": "26%"}, "refractive index": {"bar": "missed, with an error in a change of 4.1% among films, against a bar of 3.5% and 19% for predicting no change", "least_change_taken_as_resolved": "7%"}, "dielectric constant κ": {"bar": "missed, with an error in a change of 37% (45% among films), against a bar of 15% and 90% for predicting no change", "least_change_taken_as_resolved": "57%"}, "Tauc gap": {"bar": "missed, with an error in a change of 23%, against a bar of 9% and 39% for predicting no change", "least_change_taken_as_resolved": "26%"}, "mean bond length": {"bar": "missed, with an error in a change of 2.7% among films, against a bar of 2% and 22% for predicting no change", "least_change_taken_as_resolved": "4%"}, "mean coordination number": {"bar": "missed, with an error in a change of 13% (15% among films), against a bar of 10% and 69% for predicting no change", "least_change_taken_as_resolved": "17%"}}}, "atoms_in_the_cell": {"B": 28, "Li": 6, "O": 61, "Si": 8}, "density_g_per_cm3": 2.069, "youngs_modulus_gpa": 37.018, "mean_coordination": 3.405, "mean_bond_length_angstrom": 1.544, "formation_energy_ev_per_atom": -2.599, "static_dielectric_constant": 4.237, "refractive_index": 1.503, "tauc_gap_ev": 7.435, "bulk_modulus_gpa": 32.918, "shear_modulus_gpa": 14.101, "electronic_dielectric_constant": 2.234, "hse06_gap_between_levels_at_gamma_ev": 6.658, "failures": [], "structure_from_the_learned_potential": {"cubic_cell_side_angstrom": 10.671, "positions_angstrom": {"B": [[8.861, 1.999, 4.692], [3.931, 1.527, 5.355], [3.754, 3.51, 3.567], [3.377, 7.556, 3.761], [6.779, 10.471, 2.085], [7.647, 1.616, 8.802], [7.79, 3.747, 3.453], [8.479, 7.745, 10.408], [0.407, 9.798, 3.057], [3.026, 3.294, 0.635], [2.011, 6.904, 10.16], [2.195, 6.074, 7.796], [7.385, 5.689, 4.929], [7.922, 0.78, 6.558], [7.645, 3.99, 9.251], [0.711, 9.733, 7.956], [7.037, 10.575, 10.438], [9.954, 3.263, 9.164], [6.643, 9.373, 5.986], [10.327, 7.596, 3.872], [0.555, 5.709, 1.095], [0.206, 1.439, 3.257], [4.887, 4.501, 1.601], [0.679, 4.133, 7.47], [2.381, 5.394, 2.942], [5.837, 7.093, 6.192], [5.529, 10.568, 4.136], [3.48, 7.209, 6.112]], "Li": [[8.331, 5.553, 1.849], [10.0, 3.673, 2.458], [4.19, 7.763, 8.524], [4.887, 8.588, 0.188], [6.054, 9.497, 8.369], [8.052, 2.286, 0.825]], "O": [[8.631, 0.862, 5.414], [6.212, 9.591, 10.243], [3.808, 2.7, 4.656], [7.671, 6.791, 0.293], [6.744, 4.975, 9.304], [10.218, 6.916, 7.235], [4.24, 9.54, 7.679], [9.139, 8.606, 0.547], [7.849, 2.904, 4.567], [8.342, 5.726, 5.889], [5.942, 5.237, 1.168], [10.633, 4.486, 6.373], [3.488, 10.072, 0.754], [6.614, 8.15, 6.606], [0.252, 2.028, 1.985], [3.591, 2.053, 0.815], [2.52, 4.035, 3.19], [0.285, 3.088, 8.279], [7.238, 0.541, 1.003], [8.675, 7.843, 9.054], [6.175, 6.261, 5.187], [0.722, 8.68, 8.897], [6.256, 9.55, 4.712], [7.254, 9.215, 2.297], [1.765, 4.801, 7.919], [7.256, 2.694, 9.571], [1.504, 5.957, 2.104], [8.12, 3.407, 2.23], [2.586, 6.764, 8.901], [0.906, 0.37, 3.639], [8.962, 4.186, 8.941], [10.54, 6.457, 4.625], [3.79, 4.411, 0.763], [4.492, 0.415, 4.807], [10.053, 2.226, 4.057], [7.766, 0.408, 9.363], [2.317, 6.691, 6.571], [4.879, 3.871, 2.836], [7.541, 5.098, 3.712], [9.956, 2.496, 10.323], [4.629, 6.885, 6.812], [5.22, 7.061, 9.889], [2.678, 7.762, 0.309], [10.108, 9.636, 7.349], [1.127, 9.392, 1.844], [1.707, 10.552, 7.635], [5.856, 0.365, 2.897], [7.958, 1.796, 7.483], [10.085, 5.125, 1.349], [3.519, 1.415, 6.646], [1.429, 0.835, 10.569], [7.094, 10.382, 6.805], [0.902, 6.207, 10.499], [3.241, 6.199, 3.647], [0.462, 8.658, 3.987], [3.58, 8.023, 5.025], [3.478, 8.416, 2.715], [9.219, 7.554, 3.015], [1.704, 3.41, 0.297], [9.692, 10.105, 2.657], [3.642, 0.899, 9.164]], "Si": [[3.335, 0.165, 7.721], [3.064, 0.755, 10.645], [2.563, 8.894, 1.461], [0.677, 2.144, 0.441], [6.275, 6.062, 10.429], [8.836, 8.873, 2.126], [9.947, 5.908, 6.006], [9.975, 8.194, 8.173]]}}, "structure_relaxed_by_dft": {"cubic_cell_side_angstrom": 10.743, "positions_angstrom": {"B": [[8.952, 1.983, 4.685], [3.816, 1.572, 5.275], [3.688, 3.65, 3.723], [3.351, 7.738, 3.817], [6.813, 10.442, 2.081], [7.718, 1.509, 8.87], [7.884, 3.719, 3.411], [8.51, 7.768, 10.527], [0.437, 9.862, 3.082], [3.089, 3.332, 0.62], [2.079, 7.005, 10.267], [2.219, 6.213, 7.891], [7.464, 5.692, 4.894], [8.033, 0.752, 6.59], [7.703, 3.9, 9.429], [0.75, 9.727, 8.003], [7.056, 10.516, 10.524], [10.042, 3.291, 9.281], [6.544, 9.548, 5.923], [10.453, 7.645, 3.929], [0.588, 5.8, 1.123], [0.249, 1.442, 3.276], [4.898, 4.552, 1.735], [0.668, 4.245, 7.571], [2.356, 5.553, 3.023], [5.864, 7.149, 6.048], [5.275, 0.012, 3.959], [3.484, 7.362, 6.157]], "Li": [[8.447, 5.558, 1.846], [10.121, 3.677, 2.437], [4.377, 7.71, 8.541], [4.831, 8.519, 0.176], [6.173, 9.666, 8.453], [8.158, 2.161, 0.848]], "O": [[8.766, 0.878, 5.46], [6.22, 9.525, 10.395], [3.684, 2.879, 4.855], [7.734, 6.765, 0.31], [6.755, 4.829, 9.569], [10.209, 6.978, 7.31], [4.372, 9.513, 7.699], [9.149, 8.618, 0.626], [7.909, 2.848, 4.51], [8.403, 5.779, 5.872], [5.965, 5.289, 1.317], [10.668, 4.557, 6.475], [3.51, 10.192, 0.741], [6.62, 8.249, 6.351], [0.347, 2.008, 1.996], [3.696, 2.098, 0.658], [2.48, 4.203, 3.307], [0.315, 3.196, 8.397], [7.381, 0.39, 0.995], [8.721, 7.928, 9.173], [6.234, 6.241, 5.118], [0.713, 8.692, 8.977], [5.95, 9.901, 4.78], [7.332, 9.243, 2.464], [1.746, 4.951, 7.988], [7.372, 2.565, 9.679], [1.5, 6.101, 2.152], [8.21, 3.394, 2.175], [2.662, 6.859, 9.011], [0.915, 0.362, 3.687], [9.001, 4.167, 9.092], [10.666, 6.532, 4.721], [3.827, 4.446, 0.867], [4.149, 0.656, 4.312], [10.141, 2.242, 4.039], [7.673, 0.257, 9.364], [2.336, 6.879, 6.692], [4.834, 3.949, 2.989], [7.673, 5.07, 3.698], [10.073, 2.484, 10.416], [4.673, 6.926, 6.716], [5.266, 6.983, 9.992], [2.744, 7.87, 0.35], [10.188, 9.688, 7.43], [1.143, 9.506, 1.841], [1.796, 10.465, 7.635], [5.77, 0.278, 2.707], [8.11, 1.712, 7.577], [10.207, 5.165, 1.35], [3.65, 1.216, 6.577], [1.498, 0.883, 10.573], [7.158, 10.451, 6.769], [0.964, 6.305, 10.605], [3.208, 6.375, 3.72], [0.531, 8.706, 3.994], [3.523, 8.211, 5.083], [3.496, 8.58, 2.755], [9.325, 7.594, 3.096], [1.749, 3.445, 0.342], [9.776, 10.147, 2.705], [3.696, 0.805, 9.137]], "Si": [[3.416, 0.039, 7.705], [3.132, 0.771, 10.631], [2.595, 9.034, 1.479], [0.74, 2.159, 0.444], [6.319, 6.015, 10.6], [8.908, 8.906, 2.211], [9.996, 5.973, 6.066], [10.013, 8.251, 8.265]]}}, "run_times": ["melt and quench on the learned potential PET-MAD-S 1.6 (with VASP's single points, to correct its pressure), 6 runs (99 to 103 atoms): 2,539 to 8,258 s each on 4 vCPUs (AMD EPYC, Intel Xeon).", "r²SCAN+rVV10 relaxation in VASP, 6 runs (99 to 103 atoms): 300 to 1,458 s each on 16 vCPUs (AMD EPYC, Intel Xeon).", "r²SCAN response to a field in VASP, 4 runs (99 to 103 atoms): 634 to 1,350 s each on 16 vCPUs (AMD EPYC, Intel Xeon).", "r²SCAN response to a field in VASP (again, by damped steps, as the Born charges had missed their sum rule), 3 runs (100 to 103 atoms): 1,164 to 1,653 s each on 16 vCPUs (AMD EPYC).", "r²SCAN+rVV10 force constants in VASP, 4 runs (99 to 103 atoms): 407 to 702 s each on 16 vCPUs (AMD EPYC).", "r²SCAN+rVV10 elastic constants in VASP, 5 runs (100 to 103 atoms): 606 to 1,273 s each on 16 vCPUs (AMD EPYC, Intel Xeon).", "HSE06 levels in VASP, 4 runs (99 to 103 atoms): 105 to 154 s each on 16 vCPUs (AMD EPYC).", "r²SCAN optical spectrum in VASP, 4 runs (99 to 103 atoms): 349 to 671 s each on 16 vCPUs (AMD EPYC).", "r²SCAN+rVV10 elastic constants in VASP, with no result: 1,151 s on 16 vCPUs (AMD EPYC)."]}